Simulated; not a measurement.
{"formula": "Mg4GeSe6", "space_group": "Cc", "property": "spin–orbit splittings at the band edges", "method": {"name": "r²SCAN with spin–orbit coupling", "program": "dft", "known_error": "In our tests on 11 semiconductors with no atom heavier than tellurium, r²SCAN's split-off energies were typically 5% under the measured ones (in Carrier and Wei, arXiv:cond-mat/0403409), while its gaps are usually too narrow, and its spin splittings have had only one test against measurement (Sakano et al., arXiv:1205.3005)."}, "notes": ["The bands, and so the gap, were made self-consistent with spin–orbit coupling, with no atom moved.", "The remaining notes are on the crystal's structure and ground state.", "The gap in r²SCAN+rVV10 is typically 20 to 30% too narrow, by our tests."], "structure": {"cell": {"a": 12.743, "b": 7.24, "c": 12.753, "beta": 110.14}, "sites": [["Mg", "4a", 0, 0.0903, 0], ["Mg", "4a", 0.135, 0.3245, 0.3515], ["Mg", "4a", 0.3235, 0.3864, 0.6931], ["Mg", "4a", 0.3465, 0.1138, 0.0046], ["Ge", "4a", 0.0702, 0.2198, 0.752], ["Se", "4a", 0.1197, 0.4801, 0.6715], ["Se", "4a", 0.1408, 0.0483, 0.2045], ["Se", "4a", 0.147, 0.2813, 0.9437], ["Se", "4a", 0.3234, 0.2403, 0.5078], ["Se", "4a", 0.3768, 0.2638, 0.1991], ["Se", "4a", 0.4527, 0.2785, 0.889]], "relaxed_in": "r²SCAN+rVV10", "starting_structure": "a calculated one from the Alexandria database"}, "values": {"r²SCAN_gap_without_the_coupling_eV": 1.56, "r²SCAN_gap_with_the_coupling_eV": 1.54, "valence_top_at": "Γ", "conduction_bottom_at": "Γ", "valence_spin_splitting_meV": 0, "valence_spin_splitting_coefficient_α_eV_Å": 0.09, "conduction_spin_splitting_meV": 0, "conduction_spin_splitting_coefficient_α_eV_Å": "under 0.05"}, "ground_state": {"method": "r²SCAN+rVV10", "program": "dft", "energy_above_hull_meV_per_atom": 49, "magnetic_order": "none"}, "notes_on_the_results": {"notes": ["Without the coupling, neither edge is a threefold level that lies clear of the other bands, so no split-off energy is given.", "Spins at the valence edge: the band's two branches lie within 1 meV of each other. Near Γ they part by 2αk, with a linear coefficient α of 0.09 eV Å roughly across [3 0 2] and next to nothing along it. The spins circle round the point at right angles to k, in Rashba's pattern. Their component along any one axis makes up at most 52% of their squared length, with each direction of k weighted by its splitting squared. Rashba's pattern makes up 93% of the spins' squared length, with the same weights.", "Spins at the conduction edge: the band's two branches lie within 1 meV of each other. Near Γ they have no splitting that is linear in k, or one with a coefficient under 0.05 eV Å. The fit gives about 0.031, which is too small to be resolved here."]}, "run_times": {"this_property": ["r²SCAN single point (22 atoms, 24 k-points): 25 s on 4 vCPUs (AMD EPYC).", "r²SCAN single point (22 atoms, 72 k-points): 19 s on 16 vCPUs (AMD EPYC).", "r²SCAN single point with band energies (22 atoms, 24 k-points, bands at 54 k-points): 26 s on 16 vCPUs (AMD EPYC).", "r²SCAN single point with band energies (22 atoms, 24 k-points, bands at 5 k-points): 30 s on 4 vCPUs (AMD EPYC).", "r²SCAN+SOC single point with band energies (22 atoms, 24 k-points, with a search for the band edges over many further k-points): 2.4 min on 16 vCPUs (AMD EPYC).", "Together these used 54 vCPU-minutes."]}}